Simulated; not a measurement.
{"formula": "Mg5Au4Zn4", "space_group": "I4/m", "property": "orbital make-up of the electronic states", "method": {"name": "r²SCAN, with Löwdin's projections of the states", "program": "our DFT code", "known_error": "In our tests on 61 crystals, our DFT code and VASP agreed within 0.05 eV on a centre and 1 point on a share nine times in ten, but another choice of orbitals often changes a share by 10 to 60% of itself, and typically moves a centre by 0.1 eV, or by 0.3 for an early metal's d and 0.7 for a metal's p."}, "notes": ["Our DFT code projects the states on free atoms' orbitals, made orthogonal by Löwdin's method, and our own script averages over energy, so counts and shares are approximate.", "A shell's centre is the mean energy of the middle 80% of its filled states, over all its element's atoms, and its marks are the means around their 10% and 90% points. Its count includes its share of the bonds, so a formally empty shell has one too.", "In our tests against measurement (in arXiv:1505.05245 and arXiv:2007.11150), r²SCAN put the d states of Zn and Cd 1.6 to 3.2 eV too high.", "Energies are from the Fermi level, and states are counted down to −12 eV, or −17 for Zn 3d. A shell may have gaps between its marks, so its centre is a mean and needn't be a level. Weight in a distant band can pull a mark far out, and the centre too.", "Densities of states are of both spins, and are converged to about 5%, except beside narrow peaks and in dips. Those at the Fermi level are averaged over about 0.1 eV, so beside a steep edge they take in its tail.", "These states are calculated without spin–orbit coupling, which would split Au 5d."], "caution": "Some of these results are doubtful; see the notes after them.", "structure": {"cell": {"a": 10.853, "c": 3.939}, "sites": [["Mg", "2a", 0, 0, 0], ["Mg", "8h", 0.2936, 0.3679, 0], ["Au", "8h", 0.0595, 0.2399, 0], ["Zn", "8h", 0.1021, 0.5736, 0]], "relaxed_in": "r²SCAN", "starting_structure": "a calculated one from the Alexandria database"}, "values": {"filled_shells": {"Au 5d": {"electrons_per_atom": 9.8, "centre_eV": -5.37, "lower_mark_eV": -6.4, "upper_mark_eV": -4.6}, "Zn 3d": {"electrons_per_atom": 10.0, "centre_eV": -7.89, "lower_mark_eV": -8.4, "upper_mark_eV": -7.1}}, "states_at_the_fermi_level_per_eV_per_atom": 0.26, "mean_states_per_eV_per_atom_in_ranges_from_the_fermi_level": {"−1.5 to 0 eV": 0.27, "−0.3 to 0 eV": 0.22, "0 to 0.3 eV": 0.32, "0 to 1.5 eV": 0.31}, "shares_at_the_fermi_level_percent": {"Au 5d": 4, "Zn 3d": 1, "the rest": 95}, "states_at_the_fermi_level_per_eV_per_atom_of_its_element": {"Au 5d": 0.037, "Zn 3d": 0.005}}, "ground_state": {"method": "r²SCAN", "program": "our DFT code", "energy_above_hull_meV_per_atom": 31, "magnetic_order": "none"}, "notes_on_the_results": {"notes": ["Within 1.5 eV of the Fermi level the density of states, per eV and atom and averaged over about 0.1 eV, is highest (0.35) at +0.30 eV. Within 1.5 eV of the Fermi level it is lowest (0.21) at −0.20 eV.", "The rest of the states lies in shells that aren't named, such as most elements' outer s, or in no orbital, as between the atoms. At the Fermi level it is so large that the named shells are a poor description. Most metals' empty p shells aren't projected on, so their neighbours' counts and shares take in part of that weight."]}, "run_times": {"this_property": ["Our DFT code, r²SCAN single point with density of states (13 atoms, 10×10×10 k-mesh, 18×18×18 k-mesh for the density of states): 92 s on 16 vCPUs (AMD EPYC)."]}}